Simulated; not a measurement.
{"formula": "ZnNi2IrO6", "space_group": "R3", "property": "phonon spectrum", "method": {"name": "harmonic phonons by finite displacements in r²SCAN+U", "program": "The DFT code for the forces and phonopy 4.13 for the interpolation, with our own scripts for the force constants and sums", "known_error": "In our tests of r²SCAN on magnetic insulators, mostly with a U, the highest optical frequency at Γ, without any longitudinal shift, was typically 1% from the measured one and at worst 35% (17 crystals), and the entropy, which lacks the spins' part, up to 22% too low (4)."}, "notes": ["The force constants are from frozen waves at 4 distinct wavevectors, on a superlattice that is at least 10 Å across.", "The LO–TO splitting is from Born charges and ε∞ found by perturbation theory with PBEsol+U, on the crystal as relaxed in PBEsol+U, with a U of 2.5 eV on Ir and 6.2 eV on Ni, so the longitudinal modes and the highest frequency are less sure than the rest.", "The sums over the modes are given whether or not the crystal survives to each temperature, and leave out anharmonicity, thermal expansion and the spins' part.", "The forces are those of its calculated ferrimagnetic order at 0 K.", "An instability between the calculated wavevectors could be missed, as could a weak one to a uniform strain.", "The Debye temperature is that of a Debye spectrum with the same mean frequency, and can lie far from the usual one, which rests on the sound waves.", "The dispersion's lines are in the reciprocal axes of the conventional cell, and run from Γ up to the wave that doubles the primitive cell. A point with * is interpolated, which is least sure for the lowest branches, and can make a real mode imaginary. At ζ = 0 the longitudinal modes have their shift for that direction.", "Wavevectors q are in the reciprocal axes of the conventional cell.", "The values leave out spin–orbit coupling.", "The remaining notes are on the crystal's structure and ground state.", "The magnetic orders were compared without spin–orbit coupling, which is strong on Ir, and can change which is lowest.", "r²SCAN+U can choose the wrong magnetic order, or give one to a crystal that really has none."], "caution": "The crystal's structure or ground state is in some doubt; see the notes after the results.", "values": {"has_imaginary_modes": false, "highest_frequency_cm-1": 688, "optical_frequencies_at_gamma_cm-1": [124, 182, 182, 188, 220, 220, 251, 251, 265, 302, 302, 335, 352, 352, 421, 430, 430, 444, 485, 485, 504, 557, 557, 582, 609, 609, 687], "frequencies_at_zone_boundary_cm-1": {"q = (0, 0, 3/2)": [80, 80, 135, 142, 142, 152, 188, 225, 225, 244, 262, 262, 313, 313, 348, 359, 359, 405, 429, 429, 469, 482, 482, 515, 565, 565, 604, 604, 665, 672], "q = (1/2, 0, 1/2)": [89, 94, 109, 133, 157, 164, 193, 212, 225, 240, 250, 262, 296, 307, 331, 364, 385, 401, 418, 431, 464, 482, 491, 526, 559, 568, 585, 626, 672, 676], "q = (0, 1/2, 1)": [97, 113, 126, 138, 145, 167, 177, 195, 208, 228, 265, 274, 308, 315, 336, 367, 368, 384, 431, 434, 471, 493, 499, 518, 565, 587, 610, 627, 647, 669]}, "dispersion_cm-1": {"(ζ, 0, 0)": {"ζ = 0": [0, 0, 0, 124, 182, 187, 188, 220, 221, 251, 253, 265, 302, 303, 335, 352, 357, 421, 430, 430, 444, 485, 504, 523, 557, 566, 582, 609, 639, 687], "ζ = 3/4*": [82, 90, 126, 136, 152, 160, 188, 205, 218, 247, 258, 270, 304, 315, 336, 357, 376, 395, 429, 438, 462, 484, 499, 511, 560, 574, 598, 619, 654, 678], "ζ = 3/2": [97, 113, 126, 138, 145, 167, 177, 195, 208, 228, 265, 274, 308, 315, 336, 367, 368, 384, 431, 434, 471, 493, 499, 518, 565, 587, 610, 627, 647, 669]}, "(ζ, ζ, 0)": {"ζ = 0": [0, 0, 0, 124, 182, 187, 188, 220, 221, 251, 253, 265, 302, 303, 335, 352, 357, 421, 430, 430, 444, 485, 504, 523, 557, 566, 582, 609, 639, 687], "ζ = 1/3*": [100, 109, 124, 131, 141, 162, 177, 209, 222, 237, 250, 269, 302, 314, 333, 370, 375, 395, 424, 431, 470, 490, 492, 523, 560, 584, 592, 632, 660, 673], "ζ = 1/2": [97, 113, 126, 138, 145, 167, 177, 195, 208, 228, 265, 274, 308, 315, 336, 367, 368, 384, 431, 434, 471, 493, 499, 518, 565, 587, 610, 627, 647, 669]}, "(0, 0, ζ)": {"ζ = 0": [0, 0, 0, 134, 182, 182, 197, 220, 220, 251, 251, 281, 302, 302, 345, 352, 352, 424, 430, 430, 455, 485, 485, 516, 557, 557, 609, 609, 624, 687], "ζ = 3/4*": [48, 51, 100, 136, 158, 169, 191, 220, 226, 258, 259, 266, 300, 314, 343, 347, 369, 413, 424, 435, 464, 479, 486, 516, 551, 571, 600, 612, 639, 685], "ζ = 3/2": [80, 80, 135, 142, 142, 152, 188, 225, 225, 244, 262, 262, 313, 313, 348, 359, 359, 405, 429, 429, 469, 482, 482, 515, 565, 565, 604, 604, 665, 672]}}, "density_of_states": {"bin_width_cm-1": 40, "percent_of_modes": [0, 2, 7, 9, 6, 8, 8, 7, 4, 8, 7, 4, 8, 3, 8, 4, 5, 1]}, "mean_frequency_cm-1": 357, "mean_frequency_by_element_cm-1": {"Zn": 169, "Ni": 235, "Ir": 200, "O": 455}, "debye_temperature_of_the_mean_frequency_K": 685, "widest_gap_cm-1": 25, "branch_groups": [{"branches": 12, "range_cm-1": [0, 281], "kinetic_energy_percent": {"Ni": 42, "Zn": 23, "Ir": 20, "O": 15}}, {"branches": 2, "range_cm-1": [296, 317], "kinetic_energy_percent": {"O": 74, "Ni": 18}}, {"branches": 7, "range_cm-1": [330, 472], "kinetic_energy_percent": {"O": 90}}, {"branches": 3, "range_cm-1": [479, 526], "kinetic_energy_percent": {"O": 92}}, {"branches": 6, "range_cm-1": [551, 688], "kinetic_energy_percent": {"O": 96}}], "zero_point_energy_meV_per_atom": 66.4, "vibrational_free_energy_meV_per_atom": {"50 K": 66, "100 K": 65, "200 K": 57, "298 K": 41, "600 K": -42, "1000 K": -209}, "vibrational_entropy_J_per_K_mol_atoms": {"50 K": 1.0, "100 K": 4.1, "200 K": 11.7, "298 K": 18.6, "600 K": 33.6, "1000 K": 45.7}, "isochoric_heat_capacity_J_per_K_mol_atoms": {"50 K": 2.4, "100 K": 7.2, "200 K": 15.0, "298 K": 19.1, "600 K": 23.2, "1000 K": 24.3}, "isochoric_specific_heat_at_298_K_J_per_g_K": 0.406, "mean_on_site_force_constant_N_per_m": {"Zn": 137, "Ni": 219, "Ir": 691, "O": 214}, "rms_displacement_along_one_axis_at_298_K_Å": {"Zn": 0.082, "Ni": 0.066, "Ir": 0.055, "O": 0.075}, "rms_displacement_along_one_axis_at_0_K_Å": {"Zn": 0.043, "Ni": 0.038, "Ir": 0.025, "O": 0.053}, "rms_displacement_by_axis_at_298_K_Å": {"Zn": {"c": 0.096, "perpendicular to c": 0.075}, "Ni": {"c": 0.07, "perpendicular to c": 0.064}, "Ir": {"c": 0.057, "perpendicular to c": 0.054}, "O": {"c": 0.079, "perpendicular to c": 0.073}}}, "structure": {"cell": {"a": 5.088, "c": 13.686}, "sites": [["Zn", "3a", 0, 0, 0], ["Ni", "3a", 0, 0, 0.211], ["Ni", "3a", 0, 0, 0.7186], ["Ir", "3a", 0, 0, 0.5181], ["O", "9b", 0.0068, 0.3568, 0.7834], ["O", "9b", 0.0413, 0.6736, 0.2787]], "relaxed_in": "r²SCAN+U (U = 2.4 eV on Ni)", "starting_structure": "a calculated one from the Alexandria database"}, "ground_state": {"method": "r²SCAN+U", "program": "dft", "energy_above_hull_meV_per_atom": 50, "magnetic_order": "ferrimagnetic"}, "notes_on_the_results": {"notes": ["The optical frequencies at Γ are without the shift of the longitudinal modes, which takes none above the highest.", "The zone's boundary is listed only where a wave doubles the cell. The softest mode there has 53% of its kinetic energy on Ir, 19% on O, 17% on Ni and 11% on Zn, and moves the atoms mostly perpendicular to c.", "The remaining notes are on the crystal's structure and ground state.", "The crystal has moments on Ir, which has no U, and in our tests on such compounds so narrow a gap in r²SCAN+U was typically a seventh of HSE06's."]}, "run_times": {"this_property": ["r²SCAN+U single point, 93 runs (spin-polarised): from 28 s (10 atoms, 8×8×8 k-mesh) to 3.4 min (20 atoms, 256 k-points) on 16 vCPUs (Intel Xeon), summing to 2.4 h.", "PBEsol+U single point, 14 runs (10 atoms, spin-polarised): from 8 s (4×4×4 k-mesh, light settings) to 40 s (8×8×8 k-mesh) on 4 vCPUs (Intel Xeon), summing to 4.6 min.", "PBEsol+U search for the lowest filling of the orbitals, 2 runs (10 atoms, 3×3×3 k-mesh, spin-polarised, light settings): 9 to 20 s each on 4 vCPUs (Intel Xeon).", "PBEsol+U relaxation (10 atoms, 6×6×6 k-mesh, spin-polarised, 6 steps): 25 s on 16 vCPUs (Intel Xeon).", "PBEsol+U single point with band energies (10 atoms, 432 k-points, bands at 249 k-points, spin-polarised): 27 s on 16 vCPUs (Intel Xeon).", "PBEsol+U single point with band energies, 2 runs (10 atoms, 432 k-points, spin-polarised): 39 s (bands at 15 k-points) and 54 s (bands at 66 k-points) on 4 vCPUs (Intel Xeon).", "PBEsol+U DFPT permittivity and Born charges with their ground state (10 atoms, 432 k-points, further k-points of its own for the field's response, spin-polarised): 70 s on 16 vCPUs (Intel Xeon).", "phonopy, phonon spectrum and thermal properties from given force constants (10 atoms): 6 s on 4 vCPUs (Intel Xeon).", "phonopy, phonon density of states from given force constants (10 atoms): 4 s on 4 vCPUs (Intel Xeon).", "phonopy, phonon dispersion from given force constants (10 atoms): 2 s on 4 vCPUs (Intel Xeon).", "Together these used 40 vCPU-hours."]}}